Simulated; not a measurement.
{"formula": "Ba3(BO3)As", "space_group": "P6_3/mmc", "property": "phonon spectrum", "method": {"name": "harmonic phonons by finite displacements in r²SCAN", "program": "The DFT code for the forces and phonopy 4.13 for the interpolation, with our own scripts for the force constants and sums", "known_error": "In our tests of r²SCAN on insulators without moments, the highest optical frequency at Γ, without any longitudinal shift, was typically 1.3% from the measured one (91 crystals) and the entropy at 298 K 1.2% (62), with nine in ten within about 6 and 4%, but one soft polar mode was 30% too low."}, "notes": ["The force constants are from frozen waves at 4 distinct wavevectors, on a superlattice that is at least 11 Å across.", "The LO–TO splitting is from Born charges and ε∞ found by perturbation theory with r²SCAN.", "The optical frequencies at Γ are without the shift of the longitudinal modes.", "The sums over the modes are given whether or not the crystal survives to each temperature, and leave out anharmonicity and thermal expansion.", "An instability between the calculated wavevectors could be missed, as could a weak one to a uniform strain.", "The Debye temperature is that of a Debye spectrum with the same mean frequency, and can lie far from the usual one, which rests on the sound waves.", "The dispersion's lines are in the reciprocal axes of the conventional cell, and run from Γ up to the wave that doubles the primitive cell. A point with * is interpolated, which is least sure for the lowest branches, and can make a real mode imaginary. At ζ = 0 the longitudinal modes have their shift for that direction.", "The remaining notes are on the crystal's structure and ground state.", "The gap in r²SCAN is typically 20 to 30% too narrow, by our tests."], "structure": {"cell": {"a": 5.534, "c": 13.914}, "sites": [["Ba", "2b", 0, 0, 0.25], ["Ba", "4f", "1/3", "2/3", 0.6021], ["B", "2c", "1/3", "2/3", 0.25], ["As", "2a", 0, 0, 0], ["O", "6h", 0.4782, 0.9564, 0.25]], "relaxed_in": "r²SCAN", "starting_structure": "a measured one from the Crystallography Open Database"}, "values": {"has_imaginary_modes": false, "highest_frequency_cm-1": 1244, "optical_frequencies_at_gamma_cm-1": [47, 47, 57, 57, 60, 81, 81, 86, 93, 95, 95, 97, 97, 101, 106, 106, 107, 107, 110, 128, 155, 179, 179, 179, 179, 192, 197, 197, 198, 198, 211, 211, 257, 573, 573, 573, 573, 732, 742, 904, 904, 1197, 1197, 1198, 1198], "highest_longitudinal_frequency_at_gamma_cm-1": 1240, "frequencies_at_zone_boundary_cm-1": {"A": [27, 27, 27, 27, 39, 39, 72, 72, 72, 72, 89, 89, 97, 97, 97, 97, 106, 106, 106, 106, 115, 115, 152, 152, 179, 179, 179, 179, 198, 198, 198, 198, 211, 211, 255, 255, 573, 573, 573, 573, 742, 742, 904, 904, 1198, 1198, 1198, 1198], "M": [41, 45, 60, 64, 65, 68, 72, 77, 78, 88, 94, 96, 97, 98, 100, 104, 106, 108, 111, 111, 117, 119, 148, 151, 151, 152, 183, 184, 208, 208, 223, 229, 248, 248, 266, 270, 576, 576, 596, 600, 732, 734, 897, 898, 1190, 1190, 1233, 1244], "L": [45, 45, 62, 62, 66, 66, 75, 75, 82, 82, 95, 95, 98, 98, 101, 101, 107, 107, 111, 111, 119, 119, 149, 149, 152, 152, 183, 183, 208, 208, 226, 226, 248, 248, 268, 268, 576, 576, 598, 598, 733, 733, 897, 897, 1190, 1190, 1238, 1238]}, "dispersion_cm-1": {"(ζ, 0, 0)": {"ζ = 0": [0, 0, 0, 47, 47, 57, 57, 60, 81, 81, 86, 93, 95, 97, 97, 98, 101, 106, 107, 107, 110, 126, 128, 155, 179, 179, 179, 179, 192, 197, 198, 198, 211, 211, 257, 260, 573, 573, 573, 576, 732, 742, 904, 904, 1197, 1198, 1198, 1240], "ζ = 1/4*": [34, 42, 43, 56, 64, 65, 65, 71, 79, 79, 91, 94, 95, 95, 97, 104, 106, 109, 109, 111, 120, 125, 134, 135, 157, 172, 179, 182, 200, 202, 212, 231, 232, 236, 244, 265, 574, 575, 584, 587, 733, 736, 900, 901, 1192, 1195, 1221, 1242], "ζ = 1/2": [41, 45, 60, 64, 65, 68, 72, 77, 78, 88, 94, 96, 97, 98, 100, 104, 106, 108, 111, 111, 117, 119, 148, 151, 151, 152, 183, 184, 208, 208, 223, 229, 248, 248, 266, 270, 576, 576, 596, 600, 732, 734, 897, 898, 1190, 1190, 1233, 1244]}, "(ζ, ζ, 0)": {"ζ = 0": [0, 0, 0, 47, 47, 57, 57, 60, 81, 81, 86, 93, 95, 97, 97, 98, 101, 106, 107, 107, 110, 126, 128, 155, 179, 179, 179, 179, 192, 197, 198, 198, 211, 211, 257, 260, 573, 573, 573, 576, 732, 742, 904, 904, 1197, 1198, 1198, 1240], "ζ = 1/3*": [37, 52, 61, 61, 65, 65, 76, 84, 86, 86, 87, 87, 100, 100, 102, 104, 104, 111, 111, 116, 132, 132, 141, 141, 149, 149, 180, 190, 226, 226, 238, 241, 241, 241, 254, 254, 583, 583, 592, 596, 733, 733, 896, 896, 1198, 1206, 1227, 1227], "ζ = 1/2": [41, 45, 60, 64, 65, 68, 72, 77, 78, 88, 94, 96, 97, 98, 100, 104, 106, 108, 111, 111, 117, 119, 148, 151, 151, 152, 183, 184, 208, 208, 223, 229, 248, 248, 266, 270, 576, 576, 596, 600, 732, 734, 897, 898, 1190, 1190, 1233, 1244]}, "(0, 0, ζ)": {"ζ = 0": [0, 0, 0, 47, 47, 57, 57, 60, 81, 81, 86, 93, 95, 95, 97, 97, 101, 106, 106, 107, 107, 128, 145, 155, 179, 179, 179, 179, 197, 197, 198, 198, 211, 211, 254, 257, 573, 573, 573, 573, 741, 742, 904, 904, 1197, 1197, 1198, 1198], "ζ = 1/4*": [13, 13, 21, 39, 39, 54, 64, 64, 79, 79, 87, 92, 96, 96, 97, 97, 106, 106, 106, 107, 107, 124, 148, 154, 179, 179, 179, 179, 197, 197, 198, 198, 211, 211, 254, 256, 573, 573, 573, 573, 741, 742, 904, 904, 1197, 1197, 1198, 1198], "ζ = 1/2": [27, 27, 27, 27, 39, 39, 72, 72, 72, 72, 89, 89, 97, 97, 97, 97, 106, 106, 106, 106, 115, 115, 152, 152, 179, 179, 179, 179, 198, 198, 198, 198, 211, 211, 255, 255, 573, 573, 573, 573, 742, 742, 904, 904, 1198, 1198, 1198, 1198]}}, "density_of_states": {"bin_width_cm-1": 100, "percent_of_modes": [31, 28, 16, 0, 0, 8, 0, 4, 3, 1, 0, 4, 4]}, "mean_frequency_cm-1": 316, "mean_frequency_by_element_cm-1": {"Ba": 91, "B": 867, "As": 105, "O": 427}, "debye_temperature_of_the_mean_frequency_K": 606, "widest_gap_cm-1": 303, "branch_groups": [{"branches": 36, "range_cm-1": [0, 270], "kinetic_energy_percent": {"Ba": 50, "O": 30, "As": 17}}, {"branches": 4, "range_cm-1": [573, 600], "kinetic_energy_percent": {"O": 93}}, {"branches": 2, "range_cm-1": [732, 742], "kinetic_energy_percent": {"B": 79, "O": 21}}, {"branches": 2, "range_cm-1": [896, 904], "kinetic_energy_percent": {"O": 100}}, {"branches": 4, "range_cm-1": [1190, 1244], "kinetic_energy_percent": {"B": 75, "O": 25}}], "zero_point_energy_meV_per_atom": 58.7, "vibrational_free_energy_meV_per_atom": {"50 K": 58, "100 K": 54, "200 K": 35, "298 K": 7, "600 K": -115, "1000 K": -332}, "vibrational_entropy_J_per_K_mol_atoms": {"50 K": 4.6, "100 K": 12.2, "200 K": 23.3, "298 K": 30.9, "600 K": 45.9, "1000 K": 57.9}, "isochoric_heat_capacity_J_per_K_mol_atoms": {"50 K": 8.0, "100 K": 13.8, "200 K": 18.0, "298 K": 20.0, "600 K": 22.9, "1000 K": 24.1}, "isochoric_specific_heat_at_298_K_J_per_g_K": 0.292, "mean_on_site_force_constant_N_per_m": {"Ba": 79, "B": 576, "As": 53, "O": 264}, "rms_displacement_along_one_axis_at_298_K_Å": {"Ba": 0.105, "B": 0.088, "As": 0.108, "O": 0.106}, "rms_displacement_along_one_axis_at_0_K_Å": {"Ba": 0.04, "B": 0.055, "As": 0.048, "O": 0.063}, "rms_displacement_by_axis_at_298_K_Å": {"Ba": {"c": 0.112, "perpendicular to c": 0.101}, "B": {"c": 0.106, "perpendicular to c": 0.078}, "As": {"c": 0.102, "perpendicular to c": 0.11}, "O": {"c": 0.137, "perpendicular to c": 0.086}}}, "ground_state": {"method": "r²SCAN", "program": "dft", "energy_above_hull_meV_per_atom": 0, "magnetic_order": "none"}, "notes_on_the_results": {"notes": ["The zone's boundary is listed only where a wave doubles the cell. The softest mode there has 77% of its kinetic energy on Ba and 12% on As, and moves the atoms mostly perpendicular to c."]}, "run_times": {"this_property": ["r²SCAN single point (16 atoms, 144 k-points): 22 s on 4 vCPUs (AMD EPYC).", "r²SCAN single point, 31 runs: from 18 s (16 atoms, 144 k-points) to 53 s (32 atoms, 72 k-points) on 16 vCPUs (AMD EPYC), summing to 20 min.", "r²SCAN DFPT permittivity and Born charges with their ground state (16 atoms, 50 k-points, further k-points of its own for the field's response): 34 s on 16 vCPUs (AMD EPYC).", "phonopy, phonon spectrum and thermal properties from given force constants (16 atoms): 3 s on 4 vCPUs (AMD EPYC).", "phonopy, phonon density of states from given force constants (16 atoms): 3 s on 4 vCPUs (AMD EPYC).", "phonopy, phonon dispersion from given force constants (16 atoms): 2 s on 4 vCPUs (AMD EPYC).", "Together these used 5.5 vCPU-hours."]}}